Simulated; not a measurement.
{"formula": "Ca3SeS2", "space_group": "P-3m1", "property": "lattice thermal conductivity", "of": {"temperature_K": 300}, "method": {"name": "the phonons' Boltzmann equation with three-phonon, four-phonon and isotope scattering, and wave-like tunnelling between branches, on forces from r²SCAN", "program": "The DFT code, phono3py 4.13 and FourPhonon 1.3, with our own scripts for the force constants", "known_error": "In our test of r²SCAN near 300 K on 44 crystals that are bonded in three dimensions, it lay typically 13% above single crystals' measured values and 50% above polycrystals', and one in ten was off by a factor of 2."}, "notes": ["Se and S are ordered here on sites with like surroundings, over which a real sample may mix them at random. The conductivity is the ordered model's. Scattering by disorder is left out, so the disordered alloy's may be several times lower, above all where it mixes unlike masses.", "The conductivity is a mean over directions, for the perfect lattice as it is at 0 K, whether or not that survives to this temperature.", "The force constants were fitted to the forces in 124 randomly displaced supercells, with Born charges found by perturbation theory with r²SCAN.", "The strongest bonds set the cubic forces' share, which says little of a loosely held atom.", "The carriers' medians are weighted by the heat that each mode carries, and that of the free path needn't be the product of the other two. These medians follow whichever modes still carry the heat, so more scattering can raise them.", "Branches are counted from the lowest at each wavevector.", "The phonons' mesh has 2,023 wavevectors, and a listed mode's share of the heat is that of all its equivalent wavevectors together. The modes nearest Γ also stand for the longer waves that the mesh misses, so their shares, and those of the lowest frequencies, depend on the mesh.", "Tunnelling between branches is in the conductivity, and is left out of the shares of the heat and of the medians.", "The grains' walls are taken to scatter every phonon. The values by axis within one grain include tunnelling.", "An element's sites are numbered in the order in which the structure lists them.", "Wavevectors q are in the reciprocal axes of the conventional cell.", "The remaining notes are on the crystal's structure and ground state.", "The gap in r²SCAN is typically 20 to 30% too narrow, by our tests."], "values": {"conductivity_W_per_m_K": 10, "conductivity_by_axis_W_per_m_K": {"a": 11, "b": 11, "c": 9.1}, "isotopically_pure_conductivity_W_per_m_K": 11, "conductivity_in_100_nm_grains_W_per_m_K": 7.0, "conductivity_by_axis_within_one_100_nm_grain_W_per_m_K": {"a": 7.7, "b": 7.7, "c": 5.7}, "frequency_below_which_heat_is_carried_in_100_nm_grains_cm-1": {"50%": 114, "90%": 201}, "percent_of_heat_by_the_lowest_three_branches_in_100_nm_grains": 49, "lattice_thermal_diffusivity_mm2_per_s": 6.4, "isochoric_heat_capacity_MJ_per_m3_K": 1.61, "heat_carriers": {"median_free_path_nm": 25, "median_speed_km_per_s": 2.7, "median_lifetime_ps": 9.8, "percent_of_heat_capacity_that_carries_half_the_heat": 4.2}, "frequency_below_which_heat_is_carried_cm-1": {"50%": 95, "90%": 179}, "percent_of_heat_by_frequency_cm-1": {"0 to 25": 8, "25 to 50": 17, "50 to 75": 14, "75 to 100": 14, "100 to 125": 15, "125 to 150": 13, "150 to 175": 8, "175 to 200": 3, "200 to 225": 2, "225 to 250": 2, "over 250": 3}, "percent_of_heat_by_branch": {"1": 27, "2": 17, "3": 17, "4": 8, "5": 8, "6": 6, "7 to 18": 17}, "modes_that_carry_the_most_heat": [{"branch": 2, "at": "q = (1/17, 0, 1/7)", "equivalent_wavevectors": 6, "frequency_cm-1": 24, "speed_km_per_s": 3.2, "lifetime_ps": 230, "percent_of_heat": 3.2}, {"branch": 1, "at": "q = (1/17, 0, 1/7)", "equivalent_wavevectors": 6, "frequency_cm-1": 24, "speed_km_per_s": 3.2, "lifetime_ps": 210, "percent_of_heat": 2.9}, {"branch": 1, "at": "q = (1/17, 1/17, 0)", "equivalent_wavevectors": 6, "frequency_cm-1": 32, "speed_km_per_s": 3.3, "lifetime_ps": 180, "percent_of_heat": 2.3}, {"branch": 3, "at": "q = (0, 0, 1/7)", "equivalent_wavevectors": 2, "frequency_cm-1": 28, "speed_km_per_s": 5.8, "lifetime_ps": 110, "percent_of_heat": 1.8}, {"branch": 3, "at": "q = (1/17, 0, 0)", "equivalent_wavevectors": 6, "frequency_cm-1": 33, "speed_km_per_s": 6.0, "lifetime_ps": 26, "percent_of_heat": 1.5}, {"branch": 1, "at": "q = (2/17, 1/17, 1/7)", "equivalent_wavevectors": 12, "frequency_cm-1": 50, "speed_km_per_s": 3.0, "lifetime_ps": 74, "percent_of_heat": 1.3}, {"branch": 1, "at": "q = (1/17, 1/17, 2/7)", "equivalent_wavevectors": 12, "frequency_cm-1": 44, "speed_km_per_s": 3.1, "lifetime_ps": 59, "percent_of_heat": 1.1}, {"branch": 3, "at": "q = (0, 1/17, 1/7)", "equivalent_wavevectors": 6, "frequency_cm-1": 43, "speed_km_per_s": 5.8, "lifetime_ps": 24, "percent_of_heat": 1.1}], "heat_capacity_weighted_anharmonic_linewidth_percent_of_frequency": 0.75, "cubic_forces_at_classical_thermal_displacements_percent_of_harmonic": 18, "four_phonon_percent_of_heat_carrying_phonons_scattering": 12, "tunnelling_percent_of_conductivity": 2}, "structure": {"cell": {"a": 4.083, "c": 10.008}, "sites": [["Ca", "1a", 0, 0, 0], ["Ca", "2d", "1/3", "2/3", 0.3255], ["Se", "1b", 0, 0, 0.5], ["S", "2d", "1/3", "2/3", 0.8372]], "relaxed_in": "r²SCAN", "starting_structure": "a calculated one from the Open Quantum Materials Database"}, "ground_state": {"method": "r²SCAN", "program": "dft", "energy_above_hull_meV_per_atom": 7, "magnetic_order": "none"}, "notes_on_the_results": {"notes": ["The conductivity would be 19% higher without four-phonon scattering, and 2% lower in the relaxation-time approximation.", "Our own correction for the longest sound waves, which phono3py's mesh samples poorly, gives 6% of the conductivity.", "By the fitted force constants, the lowest optical mode at Γ is 111 cm⁻¹, moving the atoms mostly perpendicular to c, with 42% of its kinetic energy on Se, 41% on Ca (39% on Ca1) and 17% on S; and the lowest mode of the waves that double the cell, at A, is 58 cm⁻¹, moving the atoms mostly perpendicular to c, with 55% of its kinetic energy on Se and 37% on Ca (37% on Ca2). A mode can be low because its atoms are heavy, so these shares needn't show which atom is held most loosely.", "A separate calculation of its harmonic spectrum, by frozen waves, found no imaginary mode at its own wavevectors."]}, "run_times": {"this_property": ["Drawing of randomly displaced supercells: 1 s on 4 vCPUs (Intel Xeon).", "r²SCAN single point, 122 runs: from 11 s (18 atoms, 16 k-points) to 32 s (30 atoms, 12 k-points) on 4 vCPUs (AMD EPYC), summing to 39 min.", "r²SCAN single point, 6 runs: from 10 s (18 atoms, 48 k-points) to 20 s (30 atoms, 36 k-points) on 16 vCPUs (AMD EPYC), summing to 84 s.", "r²SCAN DFPT permittivity and Born charges with their ground state (6 atoms, 72 k-points, further k-points of its own for the field's response): 34 s on 4 vCPUs (AMD EPYC).", "phono3py and FourPhonon, phonon Boltzmann transport with three-phonon scattering and randomly sampled four-phonon processes, after a fit of force constants to given forces (6 atoms, 2,023 three-phonon q-points): 4.6 min on 16 vCPUs (AMD EPYC).", "Together these used 4.2 vCPU-hours."]}}